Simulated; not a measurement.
{"formula": "LaAl3(BO3)4", "space_group": "R32", "property": "Seebeck coefficient against doping and temperature", "of": {"carriers": "holes"}, "method": {"name": "Boltzmann equation at a constant relaxation time, on HSE06's bands with spin–orbit coupling, as our own script fitted them to its levels and r²SCAN's", "program": "The DFT code and BoltzTraP2 26.3.1", "known_error": "In our only tests with gaps over 1 eV in r²SCAN, on three oxides and TiCoSb, whose gaps reach 2.2 eV, it fell short of all 14 measured coefficients, typically by a third."}, "notes": ["BoltzTraP2 interpolated the bands from 104 k-points that symmetry leaves distinct, and misses further points near the edges by about 2 meV.", "Each mass is that of one parabolic band with as many holes and the same conductivity or Seebeck coefficient.", "The values without an axis are for grains of all orientations side by side.", "While one sign of carrier conducts, the coefficient depends on how the relaxation time changes with energy, and not on its length. The second set of values has scattering in proportion to the density of states, which in doped crystals missed measurements by more, nearly always falling short, and sometimes had the wrong sign.", "The highest power factor is sought among the dopings of 10¹⁷ to 10²¹ per cm³ that give the coefficient the carriers' own sign, and leave the Fermi level within 0.5 eV of the gap.", "Doping only moves the Fermi level in the static crystal's bands, which is crude at 10²¹ per cm³. Phonon drag and polarons are left out, and whether the crystal can be so doped or so heated isn't calculated.", "The remaining notes are on the crystal's structure and ground state.", "The gap in r²SCAN is typically 20 to 30% too narrow, by our tests."], "values": {"net_doping_per_cm3": [1e+18, 1e+19, 1e+20, 1e+21], "seebeck_coefficient_microvolt_per_K": {"300 K": [554, 357, 175, 65], "600 K": [681, 483, 289, 120], "900 K": [752, 553, 357, 172]}, "seebeck_coefficient_with_scattering_by_density_of_states_microvolt_per_K": {"300 K": [486, 290, 107, -32], "600 K": [605, 407, 212, 36], "900 K": [679, 480, 283, 96]}, "seebeck_coefficient_by_axis_microvolt_per_K": {"a": {"300 K": [557, 360, 179, 69], "600 K": [685, 487, 293, 123], "900 K": [753, 554, 358, 171]}, "c": {"300 K": [532, 335, 149, 17], "600 K": [647, 449, 255, 84], "900 K": [741, 543, 348, 177]}}, "conductivity_over_relaxation_time_1e18_per_ohm_m_s": {"300 K": [0.016, 0.16, 1.5, 7.2], "600 K": [0.0072, 0.071, 0.67, 4.3], "900 K": [0.0039, 0.039, 0.38, 2.9]}, "conductivity_over_relaxation_time_by_axis_1e18_per_ohm_m_s": {"a": {"300 K": [0.021, 0.21, 1.9, 9.8], "600 K": [0.0096, 0.095, 0.9, 5.9], "900 K": [0.0052, 0.052, 0.51, 4.0]}, "c": {"300 K": [0.0069, 0.068, 0.57, 1.8], "600 K": [0.0024, 0.024, 0.22, 1.1], "900 K": [0.0011, 0.011, 0.11, 0.78]}}, "fermi_level_below_the_valence_band_top_eV": {"300 K": [-0.1, -0.04, 0.03, 0.13], "600 K": [-0.3, -0.18, -0.06, 0.08], "900 K": [-0.53, -0.35, -0.17, 0.02]}, "conductivity_mass_in_electron_masses": {"300 K": [1.7, 1.7, 1.9, 3.9], "600 K": [3.9, 3.9, 4.2, 6.5], "900 K": [7.3, 7.3, 7.5, 9.6]}, "seebeck_mass_in_electron_masses": {"300 K": [1.6, 1.6, 1.7, 2.2], "600 K": [2.1, 2.1, 2.2, 2.3], "900 K": [2.5, 2.5, 2.5, 2.5]}, "highest_power_factor_over_relaxation_time_1e10_W_per_m_K2_s": {"300 K": 4.6, "600 K": 7.5, "900 K": 8.7}, "doping_at_that_power_factor_per_cm3": {"300 K": 2e+20, "600 K": 4e+20, "900 K": 8e+20}, "seebeck_coefficient_at_that_power_factor_microvolt_per_K": {"300 K": 148, "600 K": 183, "900 K": 189}, "gap_of_these_bands_eV": 7.09}, "structure": {"cell": {"a": 9.366, "c": 7.357}, "sites": [["La", "3a", 0, 0, 0], ["Al", "9d", 0.5567, 0, 0], ["B", "3b", 0, 0, 0.5], ["B", "9e", 0.4402, 0, 0.5], ["O", "9e", 0.589, 0, 0.5], ["O", "9e", 0.8514, 0, 0.5], ["O", "18f", 0.0345, 0.2225, 0.195]], "relaxed_in": "r²SCAN", "starting_structure": "a calculated one from the Alexandria database"}, "ground_state": {"method": "r²SCAN", "program": "dft", "energy_above_hull_meV_per_atom": 0, "magnetic_order": "none"}, "notes_on_the_results": {"notes": ["The bands are r²SCAN's, corrected by a fit to HSE06's own levels at 48 k-points. Near the edges the fit misses a point that is left out of it by about 9 meV, on average.", "The bands have a gap of 7.09 eV, against a gap of 5.38 eV in r²SCAN with spin–orbit coupling. HSE06 places f bands only roughly, so these results would be unreliable if the narrow f bands of La lay near a band edge, which this calculation doesn't tell.", "Within 0.3 eV of their top, the valence bands have maxima at Γ (one valley) and at the zone-boundary point k = (0, 1, 0.5) (one valley, in one spin–orbit branch, 0.19 eV lower). Here k is in the reciprocal axes of the conventional cell. Valleys with a barrier of under 15 meV between them count as one. Where the coupling parts the spins, a valley that is named for a point may lie beside it."]}, "run_times": {"this_property": ["r²SCAN+SOC single point with band energies, 4 runs (20 atoms, 4×4×4 k-mesh): from 10 s (bands at 6 k-points) to 21 s (bands at 66 k-points) on 16 vCPUs (AMD EPYC), summing to 68 s.", "Gaussian-process model of a hybrid's correction to the bands, 4 runs: 1 to 4 s each on 4 vCPUs (Intel Xeon), summing to 8 s.", "HSE06+SOC single point with band energies, 3 runs (20 atoms, 3×3×3 k-mesh, light settings): from 3.1 min (bands at 12 k-points) to 4.2 min (bands at 18 k-points) on 16 vCPUs (AMD EPYC), summing to 11 min.", "BoltzTraP2, band interpolation and Boltzmann transport (20 atoms, 28 bands, 104 irreducible k-points): 11 s on 4 vCPUs (Intel Xeon).", "BoltzTraP2, band interpolation and search for valleys (20 atoms, 28 bands, 104 irreducible k-points): 2 s on 4 vCPUs (Intel Xeon).", "Together these used 3.2 vCPU-hours."]}}